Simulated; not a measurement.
{"formula": "Sr3OS2", "space_group": "C2/c", "property": "electric field gradients and quadrupole couplings", "method": {"name": "r²SCAN", "program": "dft", "known_error": "In our tests on 74 crystals, 83 quadrupole couplings of various elements lay typically 10% from the measured ones, and within 25% four times in five, though small ones can be far off."}, "notes": ["The gradients are for atoms at rest. Vzz is the tensor's principal value of largest size. A coupling is the size of eQVzz/h, for the isotope's tabulated quadrupole moment Q (Stone, IAEA, INDC(NDS)-0833, 2021). A site's number counts its element's sites in the structure's order.", "The remaining notes are on the crystal's structure and ground state.", "The gap in r²SCAN is typically 20 to 30% too narrow, by our tests."], "values": {"sites": {"Sr1": {"Vzz_1e21_V_per_m2": 4.52, "asymmetry": 0.49, "isotope": "87Sr", "quadrupole_coupling_size_MHz": 33.3, "highest_NQR_line_MHz": 5.45}, "Sr2": {"Vzz_1e21_V_per_m2": -1.78, "asymmetry": 0.04, "isotope": "87Sr", "quadrupole_coupling_size_MHz": 13.1, "highest_NQR_line_MHz": 2.18}, "O": {"Vzz_1e21_V_per_m2": 0.79, "asymmetry": 0.62, "Vzz_axis": "along c", "isotope": "17O", "quadrupole_coupling_size_MHz": 0.49, "highest_NQR_line_MHz": 0.138}, "S": {"Vzz_1e21_V_per_m2": -1.41, "asymmetry": 0.28, "isotope": "33S", "quadrupole_coupling_size_MHz": 2.36, "highest_NQR_line_MHz": 1.2}}}, "structure": {"cell": {"a": 12.861, "b": 5.972, "c": 8.011, "beta": 108.15}, "sites": [["Sr", "4e", 0, 0.0467, 0.25], ["Sr", "8f", 0.1464, 0.4998, 0.5733], ["O", "4e", 0, 0.4586, 0.25], ["S", "8f", 0.1709, 0.0008, 0.0854]], "relaxed_in": "r²SCAN", "starting_structure": "a calculated one from the Alexandria database"}, "ground_state": {"method": "r²SCAN", "program": "dft", "energy_above_hull_meV_per_atom": 114, "magnetic_order": "none"}, "notes_on_the_results": {"notes": ["By Löwdin's projections, O's p orbital along the axis of Vzz holds 1.66 electrons, and the two across it 1.68 each on average. These counts move charge from anions to cations, so they compare only between sites with like neighbours, and to about 0.03 electron. In our tests an imbalance of under 0.2 electron followed the gradient poorly."]}, "run_times": {"this_property": ["r²SCAN single point with electric field gradients (12 atoms, 135 k-points): 24 s on 4 vCPUs (Intel Xeon).", "r²SCAN single point (12 atoms, 135 k-points): 33 s on 4 vCPUs (Intel Xeon).", "Together these used 3.8 vCPU-minutes."]}}